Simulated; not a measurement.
{"formula": "NaAlP2O7", "space_group": "P2_1/c", "property": "Seebeck coefficient against doping and temperature", "of": {"carriers": "electrons"}, "method": {"name": "Boltzmann equation at a constant relaxation time, on r²SCAN's bands with spin–orbit coupling", "program": "The DFT code and BoltzTraP2 26.3.1", "known_error": "In our only tests with gaps over 1 eV in r²SCAN, on three oxides and TiCoSb, whose gaps reach 2.2 eV, it fell short of all 14 measured coefficients, typically by a third. Our checks add no k-points between the lines that a note describes, so a value can occasionally be off by several times what they show, above all where many bands cross near an edge, as in a supercell."}, "notes": ["Each mass is that of one parabolic band with as many electrons and the same conductivity or Seebeck coefficient.", "The values without an axis are for grains of all orientations side by side. In so low a symmetry the axes are the conductivity's principal ones, which are found anew at each doping and temperature.", "While one sign of carrier conducts, the coefficient depends on how the relaxation time changes with energy, and not on its length. The second set of values has scattering in proportion to the density of states, which in doped crystals missed measurements by more, nearly always falling short, and sometimes had the wrong sign.", "The highest power factor is sought among the dopings of 10¹⁷ to 10²¹ per cm³ that give the coefficient the carriers' own sign, and leave the Fermi level within 0.5 eV of the gap.", "Doping only moves the Fermi level in the static crystal's bands, which is crude at 10²¹ per cm³. Phonon drag and polarons are left out, and whether the crystal can be so doped or so heated isn't calculated.", "The remaining notes are on the crystal's structure and ground state.", "The gap in r²SCAN is typically 20 to 30% too narrow, by our tests."], "caution": "Some of these results are doubtful; see the notes after them.", "structure": {"cell": {"a": 7.209, "b": 7.679, "c": 9.326, "beta": 111.75}, "sites": [["Na", "4e", 0.2091, 0.0248, 0.2033], ["Al", "4e", 0.2395, 0.0098, 0.7529], ["P", "4e", 0.1708, 0.7925, 0.4546], ["P", "4e", 0.4267, 0.2454, 0.0479], ["O", "4e", 0.0242, 0.5837, 0.8444], ["O", "4e", 0.1426, 0.6037, 0.3993], ["O", "4e", 0.1876, 0.6947, 0.1209], ["O", "4e", 0.3067, 0.2095, 0.8794], ["O", "4e", 0.3134, 0.136, 0.6136], ["O", "4e", 0.3779, 0.6453, 0.9411], ["O", "4e", 0.5002, 0.5814, 0.3559]], "relaxed_in": "r²SCAN", "starting_structure": "a measured one from the Crystallography Open Database"}, "values": {"net_doping_per_cm3": [1e+18, 1e+19, 1e+20, 1e+21], "seebeck_coefficient_microvolt_per_K": {"300 K": [-405, -214, -69, null], "600 K": [-495, -299, -125, null], "900 K": [-548, -351, -167, null]}, "seebeck_coefficient_with_scattering_by_density_of_states_microvolt_per_K": {"300 K": [-360, -174, -45, null], "600 K": [-448, -254, -89, null], "900 K": [-500, -304, -125, null]}, "seebeck_coefficient_by_axis_microvolt_per_K": {"best conducting": {"300 K": [-405, -214, -69, null], "600 K": [-495, -300, -125, null], "900 K": [-549, -352, -168, null]}, "second": {"300 K": [-405, -214, -69, null], "600 K": [-495, -299, -125, null], "900 K": [-548, -351, -167, null]}, "third": {"300 K": [-405, -214, -69, null], "600 K": [-495, -299, -125, null], "900 K": [-548, -351, -167, null]}}, "conductivity_over_relaxation_time_1e18_per_ohm_m_s": {"300 K": [0.055, 0.55, 5.3, null], "600 K": [0.054, 0.54, 5.3, null], "900 K": [0.053, 0.53, 5.2, null]}, "conductivity_over_relaxation_time_by_axis_1e18_per_ohm_m_s": {"best conducting": {"300 K": [0.058, 0.58, 5.6, null], "600 K": [0.057, 0.57, 5.5, null], "900 K": [0.056, 0.56, 5.4, null]}, "second": {"300 K": [0.054, 0.54, 5.2, null], "600 K": [0.053, 0.53, 5.1, null], "900 K": [0.052, 0.51, 5.0, null]}, "third": {"300 K": [0.054, 0.54, 5.2, null], "600 K": [0.053, 0.52, 5.1, null], "900 K": [0.051, 0.51, 5.0, null]}}, "fermi_level_above_the_conduction_band_bottom_eV": {"300 K": [-0.06, 0.01, 0.15, null], "600 K": [-0.17, -0.04, 0.13, null], "900 K": [-0.3, -0.12, 0.11, null]}, "conductivity_mass_in_electron_masses": {"300 K": [0.51, 0.51, 0.53, null], "600 K": [0.52, 0.52, 0.54, null], "900 K": [0.53, 0.53, 0.55, null]}, "seebeck_mass_in_electron_masses": {"300 K": [0.5, 0.5, 0.51, null], "600 K": [0.51, 0.51, 0.51, null], "900 K": [0.51, 0.51, 0.51, null]}, "highest_power_factor_over_relaxation_time_1e10_W_per_m_K2_s": {"300 K": 3.0, "600 K": 8.2, "900 K": 15}, "doping_at_that_power_factor_per_cm3": {"300 K": 3e+19, "600 K": 9e+19, "900 K": 2e+20}, "seebeck_coefficient_at_that_power_factor_microvolt_per_K": {"300 K": -133, "600 K": -132, "900 K": -133}, "gap_of_these_bands_eV": 6.3}, "ground_state": {"method": "r²SCAN", "program": "dft", "energy_above_hull_meV_per_atom": 0, "magnetic_order": "none"}, "notes_on_the_results": {"notes": ["The bands have a gap of 6.30 eV, against a gap of 6.30 eV without spin–orbit coupling.", "Within 0.3 eV of their bottom, the conduction bands have minima at Γ (one valley).", "The sums count the calculated bands' states within 1.2 eV of the band edges, with BoltzTraP2's limit on the Fermi function's argument (fd._FD_XMAX) set to 60. For the second set, our script finds the mean squared velocity at each energy in bins of 0.005 meV, on up to eight randomly shifted k-meshes.", "BoltzTraP2 interpolated the bands from 764 k-points that symmetry leaves distinct, and misses further points near the edges by about 1 meV. The crystal's lattice planes lie up to 8.7 Å apart, so each k-point near a band edge was put on a line of 16 across the zone, at right angles to those planes. As a check, the sums were repeated with lines of half as many, and with a Fourier series that is smoother from one line to the next, each time with other random shifts. That changes the given tables of Seebeck coefficients and conductivities by 4% or less, with a coefficient's size taken as at least 86 μV/K and at most 500.", "A null Seebeck coefficient at one doping is where the Fermi level would lie over 0.5 eV beyond the gap, which wasn't calculated."]}, "run_times": {"this_property": ["r²SCAN+SOC single point with band energies, 3 runs (44 atoms, 24 k-points): from 26 s (bands at 28 k-points) to 2.0 min (bands at 80 k-points) on 16 vCPUs, summing to 3.4 min.", "r²SCAN+SOC single point with band energies, 5 runs (44 atoms, 24 k-points): from 4.9 min to 11 min (both of those: bands at 131 k-points) on 16 vCPUs (Intel Xeon), summing to 36 min.", "BoltzTraP2, band interpolation and Boltzmann transport, 3 runs (44 atoms, 18 bands): from 25 s (385 irreducible k-points) to 32 s (764 irreducible k-points) on 4 vCPUs (AMD EPYC), summing to 87 s.", "BoltzTraP2, band interpolation and search for valleys (44 atoms, 18 bands, 116 irreducible k-points): 2 s on 4 vCPUs (Intel Xeon).", "Together these used 11 vCPU-hours."]}}